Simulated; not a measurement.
{"formula": "Pb(OH)I", "space_group": "Pnma", "property": "Seebeck coefficient against doping and temperature", "of": {"carriers": "holes"}, "method": {"name": "Boltzmann equation at a constant relaxation time, on r²SCAN's bands with spin–orbit coupling", "program": "The DFT code and BoltzTraP2 26.3.1", "known_error": "In our only tests with gaps over 1 eV in r²SCAN, on three oxides and TiCoSb, whose gaps reach 2.2 eV, it fell short of all 14 measured coefficients, typically by a third. Our checks add no k-points between the lines that a note describes, so a value can occasionally be off by several times what they show, above all where many bands cross near an edge, as in a supercell."}, "notes": ["Each mass is that of one parabolic band with as many holes and the same conductivity or Seebeck coefficient.", "The values without an axis are for grains of all orientations side by side.", "While one sign of carrier conducts, the coefficient depends on how the relaxation time changes with energy, and not on its length. The second set of values has scattering in proportion to the density of states, which in doped crystals missed measurements by more, nearly always falling short, and sometimes had the wrong sign.", "Doping only moves the Fermi level in the static crystal's bands, which is crude at 10²¹ per cm³. Phonon drag and polarons are left out, and whether the crystal can be so doped or so heated isn't calculated.", "The remaining notes are on the crystal's structure and ground state.", "The gap in r²SCAN is typically 20 to 30% too narrow, by our tests.", "With spin–orbit coupling a gap in r²SCAN is usually too narrow, so it needn't be nearer the real one than the gap without."], "caution": "Some of these results are doubtful; see the notes after them.", "values": {"net_doping_per_cm3": [1e+18, 1e+19, 1e+20, 1e+21], "seebeck_coefficient_microvolt_per_K": {"300 K": [609, 412, 224, 91], "600 K": [726, 528, 333, 161], "900 K": [790, 591, 394, 208]}, "seebeck_coefficient_with_scattering_by_density_of_states_microvolt_per_K": {"300 K": [539, 342, 154, 24], "600 K": [644, 446, 251, 88], "900 K": [713, 515, 319, 142]}, "seebeck_coefficient_by_axis_microvolt_per_K": {"a": {"300 K": [640, 443, 255, 110], "600 K": [755, 557, 361, 180], "900 K": [808, 610, 412, 220]}, "b": {"300 K": [598, 400, 211, 75], "600 K": [708, 510, 315, 146], "900 K": [777, 578, 382, 200]}, "c": {"300 K": [628, 432, 252, 124], "600 K": [760, 562, 367, 184], "900 K": [807, 609, 411, 217]}}, "conductivity_over_relaxation_time_1e18_per_ohm_m_s": {"300 K": [0.014, 0.14, 1.3, 9.2], "600 K": [0.0096, 0.096, 0.94, 7.8], "900 K": [0.0076, 0.076, 0.75, 6.8]}, "conductivity_over_relaxation_time_by_axis_1e18_per_ohm_m_s": {"a": {"300 K": [0.0086, 0.085, 0.85, 8.0], "600 K": [0.0077, 0.077, 0.76, 7.2], "900 K": [0.0069, 0.069, 0.68, 6.5]}, "b": {"300 K": [0.03, 0.29, 2.7, 16], "600 K": [0.018, 0.18, 1.8, 13], "900 K": [0.013, 0.13, 1.3, 11]}, "c": {"300 K": [0.0032, 0.032, 0.3, 3.0], "600 K": [0.0029, 0.029, 0.29, 2.8], "900 K": [0.0026, 0.026, 0.26, 2.5]}}, "fermi_level_below_the_valence_band_top_eV": {"300 K": [-0.12, -0.06, 0.01, 0.11], "600 K": [-0.31, -0.19, -0.07, 0.08], "900 K": [-0.53, -0.35, -0.17, 0.03]}, "conductivity_mass_in_electron_masses": {"300 K": [2.0, 2.1, 2.2, 3.1], "600 K": [2.9, 2.9, 3.0, 3.6], "900 K": [3.7, 3.7, 3.7, 4.1]}, "seebeck_mass_in_electron_masses": {"300 K": [2.5, 2.5, 2.5, 3.2], "600 K": [3.0, 3.0, 3.1, 3.4], "900 K": [3.3, 3.3, 3.3, 3.4]}, "highest_power_factor_over_relaxation_time_1e10_W_per_m_K2_s": {"300 K": 7.8, "600 K": 20, "900 K": 30}, "doping_at_that_power_factor_per_cm3": {"300 K": 5e+20, "600 K": 1e+21, "900 K": 1e+21}, "seebeck_coefficient_at_that_power_factor_microvolt_per_K": {"300 K": 125, "600 K": 161, "900 K": 208}, "gap_of_these_bands_eV": 2.63}, "structure": {"cell": {"a": 7.913, "b": 4.233, "c": 10.558}, "sites": [["Pb", "4c", 0.1803, 0.25, 0.0794], ["O", "4c", 0.3858, 0.25, 0.4656], ["H", "4c", 0.3145, 0.25, 0.3911], ["I", "4c", 0.4483, 0.25, 0.819]], "relaxed_in": "r²SCAN", "starting_structure": "a calculated one from the Materials Project"}, "ground_state": {"method": "r²SCAN", "program": "dft", "energy_above_hull_meV_per_atom": 0, "magnetic_order": "none"}, "notes_on_the_results": {"notes": ["The bands have a gap of 2.63 eV, against a gap of 3.24 eV without spin–orbit coupling.", "Within 0.3 eV of their top, the valence bands have maxima at Γ (one valley), at the zone-boundary point k = (0, 0, 0.5) (one valley, 0.05 eV lower), at a point near k = (0, 0, 0.28) (2 valleys, 0.18 eV lower) and at the zone-boundary point k = (0, 0.5, 0) (one valley, 0.21 eV lower). Here k is in the reciprocal axes of the conventional cell. Valleys with a barrier of under 15 meV between them count as one. Where two bands cross, the interpolation can make the crossing look like a valley.", "The sums count the calculated bands' states within 1.2 eV of the band edges, with BoltzTraP2's limit on the Fermi function's argument (fd._FD_XMAX) set to 60. For the second set, our script finds the mean squared velocity at each energy in bins of 0.005 meV, on up to eight randomly shifted k-meshes.", "BoltzTraP2 interpolated the bands from 598 k-points that symmetry leaves distinct, and misses further points near the edges by about 1 meV. The crystal's lattice planes lie up to 10.6 Å apart, so each k-point near a band edge was put on a line of 12 across the zone, at right angles to those planes. As a check, the sums were repeated with lines of half as many, and with a Fourier series that is smoother from one line to the next, each time with other random shifts. That changes the given tables of Seebeck coefficients and conductivities by 2% or less, with a coefficient's size taken as at least 86 μV/K and at most 500.", "The highest power factor is sought among the dopings of 10¹⁷ to 10²¹ per cm³ that give the coefficient the carriers' own sign, and leave the Fermi level within 0.5 eV of the gap. At 600 and 900 K it is still rising at one of those limits."]}, "run_times": {"this_property": ["r²SCAN+SOC single point with band energies, 3 runs (16 atoms, 36 k-points): from 39 s (bands at 101 k-points) to 59 s (bands at 30 k-points) on 16 vCPUs, summing to 2.4 min.", "r²SCAN+SOC single point with band energies, 2 runs (16 atoms, 36 k-points): 2.0 min (bands at 164 k-points) and 2.4 min (bands at 165 k-points) on 16 vCPUs (Intel Xeon).", "BoltzTraP2, band interpolation and Boltzmann transport, 3 runs (16 atoms, 12 bands): from 12 s to 12 s (both of those: 598 irreducible k-points) on 4 vCPUs (AMD EPYC), summing to 36 s.", "BoltzTraP2, band interpolation and search for valleys (16 atoms, 12 bands, 275 irreducible k-points): 3 s on 4 vCPUs (AMD EPYC).", "Together these used 1.9 vCPU-hours."]}}